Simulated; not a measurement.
{"formula": "NbRhIrZn", "space_group": "I-4m2", "property": "relaxed structure and formation energy", "method": {"name": "r²SCAN", "program": "dft", "known_error": "On alloys and other crystals with few anions or none in our tests, it missed measured formation enthalpies by 0.05 eV per atom and volumes by 1.5% on average. Its competing phases and elements may have used any of our builds. Put on one zero, their energies agreed within 0.13 meV per atom in nine of ten, but about one magnetic run in fifty ended in another state."}, "notes": ["A learned potential took the relaxation's first steps, and DFT finished it. No distortion of lower symmetry was looked for, except any that an order of spins or orbitals brings, so the crystal may be unstable against one.", "The values with spin–orbit coupling rest on a further run, with no atom moved. All the others leave it out.", "The hull is built from a list of measured and predicted phases of these elements, in the same method. Most of those were relaxed by a learned potential and then loosely by DFT, which in a few left the potential's cell as it was.", "In our tests the cohesive energies of 22 transition metals missed by 0.4 eV per atom on average, and a compound carries its elements' errors in proportion.", "The states at the Fermi level are averaged over about 0.1 eV.", "The formation energy is relative to bcc Nb, fcc Rh, fcc Ir and hcp Zn.", "Our list of phases has no other structure of this formula, so none was compared."], "structure": {"cell": {"a": 4.081, "c": 7.064}, "sites": [["Nb", "2a", 0, 0, 0], ["Rh", "2c", 0, 0.5, 0.25], ["Ir", "2d", 0, 0.5, 0.75], ["Zn", "2b", 0, 0, 0.5]], "relaxed_in": "r²SCAN", "before_relaxation": {"source": "a calculated one from the Alexandria database", "space_group": "I-4m2", "cell": {"a": 4.083, "c": 7.25}, "sites": [["Nb", "2a", 0, 0, 0], ["Rh", "2c", 0, 0.5, 0.25], ["Ir", "2d", 0, 0.5, 0.75], ["Zn", "2b", 0, 0, 0.5]]}}, "values": {"formation_energy_eV_per_atom": -0.595, "energy_above_hull_meV_per_atom": 0, "cohesive_energy_eV_per_atom": 5.71, "band_gap_eV": 0.0, "states_at_fermi_level_per_eV_per_atom": 0.32, "unenhanced_sommerfeld_coefficient_mJ_per_K2_per_mol_of_atoms": 0.76, "density_g_per_cm3": 12.8, "volume_Å3_per_atom": 14.71, "magnetic_order": "none", "formation_energy_with_spin_orbit_eV_per_atom": -0.588, "band_gap_with_spin_orbit_eV": 0.0, "states_at_fermi_level_with_spin_orbit_per_eV_per_atom": 0.33, "dimensions_of_bonding": 3, "is_polar": false, "nearest_neighbours_Å": {"Nb–Ir": 2.7, "Nb–Rh": 2.7, "Rh–Zn": 2.7}, "neighbours": {"Nb": "4 Rh at 2.70 Å, 4 Ir at 2.70 Å and 4 Zn at 2.89 Å [cuboctahedron]", "Rh": "4 Nb at 2.70 Å, 4 Zn at 2.70 Å and 4 Ir at 2.89 Å [cuboctahedron]", "Ir": "4 Nb at 2.70 Å, 4 Zn at 2.70 Å and 4 Rh at 2.89 Å [cuboctahedron]", "Zn": "4 Rh at 2.70 Å, 4 Ir at 2.70 Å and 4 Nb at 2.89 Å [cuboctahedron]"}, "lowest_mixture_of_other_formulas": [{"formula": "NbRh4Zn3", "space_group": "P4/mmm", "share_of_atoms": 0.5, "formation_energy_eV_per_atom": -0.595, "structure_is_from": "Alexandria"}, {"formula": "NbIr2Zn", "space_group": "I4/mmm", "share_of_atoms": 0.25, "formation_energy_eV_per_atom": -0.572, "structure_is_from": "Alexandria"}, {"formula": "NbIr", "space_group": "Cmcm", "share_of_atoms": 0.25, "formation_energy_eV_per_atom": -0.59}], "energy_above_that_mixture_meV_per_atom": -7}, "notes_on_the_results": {"notes": ["No lower state came from starting with parallel spins."]}, "run_times": {"relaxation_and_ground_state": ["The learned potential PET-MAD, first guess at the structure, which DFT may not use (4 atoms): 11 s on 4 vCPUs (AMD EPYC).", "r²SCAN single point, 4 runs (4 atoms): from 6 s (144 k-points, spin-polarised) to 10 s (576 k-points, spin-polarised, light settings) on 4 vCPUs (AMD EPYC), summing to 32 s.", "r²SCAN relaxation (4 atoms, 9×9×9 k-mesh, 5 steps): 15 s on 4 vCPUs (AMD EPYC).", "r²SCAN relaxation (4 atoms, 3,888 k-points, 4 steps): 11 s on 16 vCPUs (AMD EPYC).", "r²SCAN single point with band energies (4 atoms, 800 k-points, bands at 301 k-points): 17 s on 4 vCPUs (AMD EPYC).", "r²SCAN single point with density of states (4 atoms, 14×14×14 k-mesh): 23 s on 4 vCPUs (AMD EPYC).", "r²SCAN+SOC single point with density of states (4 atoms, 14×14×14 k-mesh): 20 s on 16 vCPUs (AMD EPYC).", "Together these used 15 vCPU-minutes."]}}